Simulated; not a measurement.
{"formula": "MgAlTiS4", "space_group": "Imma", "property": "band gap and magnetic moments under pressure", "method": {"name": "r²SCAN, from cells of slightly less and more volume with the shape and atoms relaxed, at 0 K", "program": "dft", "known_error": "In our tests of r²SCAN on nine mostly stiff crystals without moments, the gap's dE/d ln V was on average 1.0 eV from the measured one and its dE/dP 7 meV per GPa, though a soft crystal's error per GPa can be many times that, and those tests say nothing of a magnet's slopes."}, "notes": ["The remaining notes are on the crystal's structure and ground state.", "r²SCAN can choose the wrong magnetic order, or give one to a crystal that really has none."], "caution": "The crystal's structure or ground state is in some doubt; see the notes after the results.", "structure": {"cell": {"a": 7.211, "b": 7.231, "c": 10.476}, "sites": [["Mg", "4e", 0, 0.25, 0.6233], ["Al", "4a", 0, 0, 0], ["Ti", "4c", 0.25, 0.25, 0.25], ["S", "8h", 0, 0.0132, 0.2331], ["S", "8i", 0.226, 0.25, 0.0108]], "relaxed_in": "r²SCAN", "starting_structure": "a calculated one from the Materials Project"}, "values": {"gap_slope_with_pressure_meV_per_GPa": -25.2, "gap_slope_with_log_volume_eV": 2.11, "least_direct_gap_slope_with_log_volume_eV": 1.25, "log_moment_slope_with_log_volume": 0.39, "hydrostatic_bulk_modulus_GPa": 83.6}, "ground_state": {"method": "r²SCAN", "program": "dft", "energy_above_hull_meV_per_atom": 63, "band_gap_eV": 0.09, "magnetic_order": "antiferromagnetic"}, "notes_on_the_results": {"notes": ["With 1% less and more volume (steps of 0.01 in ln V), and the shape and atoms relaxed, in the same magnetic order, the pressure changes by +0.85 and −0.82 GPa, which is a bulk modulus of 83.6 GPa. Each 1% of volume changes a by 0.36%, b by 0.36% and c by 0.27%.", "The r²SCAN gap changes by −21 meV when squeezed and by +21 meV when stretched, so dE/d ln V is 2.11 eV and dE/dP is −25.2 meV per GPa.", "The least direct gap changes by −12 meV when squeezed and by +13 meV when stretched, so its dE/d ln V is 1.25 eV and its dE/dP is −15.0 meV per GPa.", "The integral of the spin density's size, which is 0.15 μB per atom, changes by −0.41% when squeezed and by +0.38% when stretched, so d ln m/d ln V is 0.39.", "The remaining notes are on the crystal's structure and ground state.", "Calculated moments can open a gap as narrow as this crystal's in one that is really a metal, as r²SCAN's do in TaSe₂, though a real gap may also be wider."]}, "run_times": {"this_property": ["r²SCAN relaxation in a fixed cell, 6 runs (14 atoms, 7×7×7 k-mesh, spin-polarised): from 25 s (1 step) to 64 s (4 steps) on 16 vCPUs (AMD EPYC), summing to 4.0 min.", "r²SCAN single point with band energies, 3 runs (14 atoms, 7×7×7 k-mesh, spin-polarised): from 28 s (bands at 143 k-points) to 40 s (bands at 241 k-points) on 16 vCPUs (AMD EPYC), summing to 1.8 min.", "Together these used 93 vCPU-minutes."]}}